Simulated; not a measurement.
{"material": "amorphous SiO₂/largely crystalline HfO₂ with an oxide layer of 75% Y and 25% Ge", "family": "dipole layers between amorphous silica and largely crystalline hafnia", "design": {"dopant": "Y", "codopant": "Ge", "share": 25}, "added_cations_1e14_per_cm2": {"Ge": 1.81, "Y": 5.44}, "method": "Learned potentials made this structure. NEP89 quenched the two films, and PET-MAD relaxed them, and then, with every mass set to 25 u, melted the middle of the stack at 5000 K, held it at 3200 K for 4.5 ps, cooled it to 1400 K in 9 ps and then to 100 K, and relaxed it. r²SCAN at 500 eV (PAW, Γ point, dipole correction) then relaxed it for up to 12 steps, towards 0.12 eV/Å. Atoms tagged 0 stayed where the potentials put them, and those tagged 2 moved as one body. The undoped stacks' and crystalline oxides' values were calculated beforehand in the DFT code, with the same PAW files. A threshold shift is the vacuum step of a blank, which is the same stack with a layer of HfO₂, less this stack's.", "check_against_measurements": "This method missed its check: for six elements, differences between mean shifts were 0.32 V off, where 0.25 was allowed and predicting no change gives 0.44. That supports a large change's direction, and not its size. The other quantities are unchecked. No measured shift was compared for Ge. Measured with Y alone, in other stacks: −0.14 V for 0.1 nm of its oxide, and −0.22 V for 0.7 nm (Zheng et al., IEEE Transactions on Electron Devices, 2022).", "limits": "There is no silicon channel, gate metal or fixed charge, and the layer was put at the interface by hand. The potentials have no explicit long-range electrostatics. PET-MAD's energies favour large dipoles more than r²SCAN's do, so it probably exaggerates differences between layers. The slab's free faces can set its gap. The melt's height is fixed by an assumed volume for each oxide, which the added thickness mostly repeats.", "note": "This is one small glass. Its step scatters from glass to glass by 0.6 to 1.2 V, depending on the layer, so only the mean of many is a prediction. A state's shares are as the DFT code divides it among the atoms, and another division would give other shares.", "zero_of_the_shifts": "The blank only adds HfO₂ to HfO₂, which should shift nothing, yet its vacuum step lies 0.26 ± 0.05 V from that of the stack with no layer, for an unknown cause. So the zero of these shifts is unsure by about that much, and those from the blank were mostly more negative than the measured ones.", "threshold_shift_of_all_cells_V": {"mean": -0.322, "standard_error": 0.075, "cells": 128, "mean_from_the_stack_with_no_layer": -0.057}, "r2SCAN": {"vacuum_step_hafnia_less_silica_eV": -0.586, "slab_gap_eV": 4.143, "highest_filled_state_shares": {"O": 0.95, "Si": 0.0, "Hf": 0.05, "Y": 0.0, "Ge": 0.0}, "lowest_empty_state_shares": {"O": 0.59, "Si": 0.39, "Hf": 0.0, "Y": 0.01, "Ge": 0.0}, "threshold_shift_V": -0.908, "largest_force_left_eV_per_angstrom": 0.066, "dopants": {"Ge": {"effective_coordination_number": 4.31, "oxygen_bond_angstrom": 1.794, "share_of_its_oxygens_on_Si": 0.11, "share_of_its_oxygens_on_Hf": 0.56}, "Y": {"effective_coordination_number": 5.28, "oxygen_bond_angstrom": 2.27, "share_of_its_oxygens_on_Si": 0.36, "share_of_its_oxygens_on_Hf": 0.56}}, "Si_O_Si_bridges": 43, "oxygens_on_one_Si": 9, "O_O_bonds": 0}, "HSE06_on_that_structure": {"vacuum_step_hafnia_less_silica_eV": -0.647, "slab_gap_eV": 5.207}, "structure_from_the_learned_potentials": {"cell_angstrom": [10.5, 10.5, 29.0], "elements": "O Si Si O O Si Si O O Si O O Si O O O O O Si O O O O O O O O O Si O O Si O O O Si Si O O O Si O O O Si O O Si O O Si Si Si O Si O O O O Si O O Si Si Si O Si Si O O O O Hf Hf O Hf Hf O O O Hf Hf O O O O O O O O O O Hf O O O Hf Hf Hf O O O O O O Hf O Hf O O O O O O O O O Hf Hf Hf O O O Hf O O O Hf O O Hf Hf Hf O O Hf O O Hf O O Hf O Hf O Y O O O O O O O O Y Ge Y O Y O O Ge Y O Y", "tags": "100010111110100100110000101010101110111100001000010111000110101000100110121112112212122212122221121221112221121211222221211111121211212222111122111111111111111111111", "positions_angstrom": [[10.238, 0.125, 9.975], [2.773, 7.508, 6.123], [5.548, 6.995, 6.927], [3.584, 1.217, 7.868], [2.697, 1.41, 10.326], [3.217, 6.475, 8.634], [10.391, 5.143, 10.686], [2.797, 2.464, 12.913], [4.731, 10.262, 10.076], [5.081, 10.066, 11.707], [7.376, 2.98, 12.749], [2.497, 7.604, 7.723], [2.604, 1.235, 11.933], [8.548, 8.969, 5.966], [0.393, 4.509, 6.702], [10.065, 9.064, 12.055], [6.854, 7.806, 7.439], [10.115, 5.268, 9.065], [4.043, 1.109, 9.437], [5.401, 8.55, 12.036], [9.142, 8.653, 8.536], [6.147, 5.694, 6.166], [2.276, 0.732, 5.736], [8.913, 0.657, 7.503], [1.445, 4.642, 11.079], [10.33, 0.14, 5.358], [1.074, 0.653, 12.307], [8.212, 4.478, 7.409], [10.151, 0.122, 11.605], [4.796, 1.503, 5.586], [9.202, 4.289, 11.373], [2.027, 4.667, 6.656], [2.951, 6.633, 10.209], [8.974, 0.887, 12.351], [5.172, 2.18, 9.81], [0.05, 9.358, 8.956], [5.432, 3.746, 9.638], [3.661, 0.076, 12.427], [6.29, 0.532, 12.283], [1.909, 7.93, 12.382], [6.69, 4.342, 6.866], [7.545, 0.778, 5.242], [4.416, 7.71, 5.971], [2.776, 3.269, 6.246], [7.526, 1.366, 12.954], [5.593, 3.934, 8.009], [2.401, 5.958, 5.688], [9.656, 5.201, 7.518], [9.346, 6.672, 6.907], [7.65, 1.144, 14.573], [8.824, 0.057, 5.97], [3.009, 5.251, 11.086], [0.596, 7.962, 11.437], [0.935, 8.391, 9.9], [1.202, 10.078, 6.063], [2.55, 5.073, 8.144], [4.798, 6.534, 8.288], [10.278, 6.594, 11.369], [4.075, 4.381, 10.239], [6.364, 1.635, 5.999], [6.738, 4.247, 10.414], [6.475, 1.238, 7.581], [7.597, 4.326, 11.817], [3.366, 1.736, 6.353], [7.773, 1.135, 8.565], [0.888, 9.844, 7.654], [2.046, 7.526, 13.964], [8.456, 7.984, 7.231], [6.737, 3.186, 5.754], [3.604, 5.471, 12.575], [7.9, 1.596, 9.99], [1.851, 8.677, 5.47], [4.487, 3.062, 19.646], [4.462, 2.074, 23.332], [1.151, 2.611, 15.066], [7.991, 3.167, 19.655], [4.399, 8.189, 19.693], [2.711, 0.926, 23.756], [7.929, 1.739, 17.768], [5.933, 10.272, 16.47], [2.709, 9.992, 22.229], [6.215, 9.99, 22.227], [0.868, 4.707, 18.196], [4.462, 3.327, 21.75], [4.368, 7.071, 17.536], [6.214, 8.617, 23.697], [9.712, 8.616, 23.708], [7.973, 8.579, 21.745], [6.058, 7.129, 19.783], [2.71, 6.178, 23.757], [6.265, 9.697, 20.036], [4.462, 0.602, 21.941], [9.71, 4.736, 22.233], [7.962, 5.855, 21.937], [6.213, 0.925, 23.755], [2.605, 7.158, 19.573], [7.875, 8.24, 19.557], [4.462, 7.325, 23.329], [0.904, 8.41, 19.604], [0.954, 8.579, 21.745], [7.964, 3.329, 21.748], [9.667, 9.756, 20.062], [2.401, 4.507, 16.329], [2.619, 1.976, 19.74], [0.961, 0.606, 21.94], [2.709, 4.738, 22.235], [4.461, 5.852, 21.942], [0.892, 3.254, 19.681], [6.229, 4.454, 20.023], [6.214, 3.367, 23.703], [2.672, 4.505, 20.037], [7.964, 0.606, 21.937], [2.745, 9.716, 20.107], [9.733, 7.274, 19.471], [0.961, 3.328, 21.753], [2.708, 8.618, 23.697], [6.212, 6.177, 23.756], [7.964, 2.072, 23.331], [6.212, 4.739, 22.232], [2.781, 5.625, 18.154], [4.463, 8.577, 21.745], [0.981, 9.994, 18.321], [4.522, 1.647, 18.107], [6.217, 0.472, 18.398], [1.041, 7.526, 17.433], [8.056, 9.708, 18.049], [9.689, 4.399, 20.183], [7.964, 7.325, 23.328], [4.413, 9.567, 18.246], [9.708, 3.365, 23.707], [9.689, 0.494, 18.354], [2.831, 0.459, 18.379], [0.958, 7.326, 23.33], [4.406, 4.497, 18.221], [9.709, 6.173, 23.758], [9.712, 9.987, 22.231], [9.712, 0.922, 23.758], [0.96, 5.853, 21.942], [4.522, 8.772, 16.217], [7.952, 4.414, 18.091], [0.894, 2.114, 17.732], [6.212, 5.586, 18.051], [2.712, 3.367, 23.708], [0.961, 2.072, 23.335], [7.066, 5.58, 12.652], [9.521, 6.037, 17.562], [9.26, 7.719, 15.941], [9.764, 4.165, 16.16], [3.553, 7.736, 14.569], [10.163, 10.279, 16.161], [1.359, 6.132, 14.257], [1.178, 8.748, 14.706], [9.724, 1.933, 19.732], [6.107, 8.137, 15.082], [7.754, 9.516, 15.652], [0.871, 3.532, 16.585], [7.745, 3.245, 16.033], [7.6, 7.06, 17.894], [5.472, 6.903, 13.324], [6.296, 1.95, 19.844], [2.966, 10.311, 16.25], [0.247, 8.548, 16.208], [2.388, 4.265, 14.087], [6.313, 4.792, 16.195], [1.532, 0.543, 14.805]]}, "structure_after_r2SCAN": {"cell_angstrom": [10.5, 10.5, 29.0], "elements": "O Si Si O O Si Si O O Si O O Si O O O O O Si O O O O O O O O O Si O O Si O O O Si Si O O O Si O O O Si O O Si O O Si Si Si O Si O O O O Si O O Si Si Si O Si Si O O O O Hf Hf O Hf Hf O O O Hf Hf O O O O O O O O O O Hf O O O Hf Hf Hf O O O O O O Hf O Hf O O O O O O O O O Hf Hf Hf O O O Hf O O O Hf O O Hf Hf Hf O O Hf O O Hf O O Hf O Hf O Y O O O O O O O O Y Ge Y O Y O O Ge Y O Y", "tags": "100010111110100100110000101010101110111100001000010111000110101000100110121112112212122212122221121221112221121211222221211111121211212222111122111111111111111111111", "positions_angstrom": [[10.27, 0.161, 9.915], [2.773, 7.508, 6.123], [5.548, 6.995, 6.927], [3.584, 1.217, 7.868], [2.687, 1.236, 10.324], [3.217, 6.475, 8.634], [10.282, 5.083, 10.676], [2.73, 2.322, 12.841], [4.73, 10.115, 9.985], [5.049, 9.791, 11.614], [7.183, 2.835, 12.567], [2.497, 7.604, 7.723], [2.603, 1.036, 11.94], [8.548, 8.969, 5.966], [0.393, 4.509, 6.702], [9.814, 9.02, 11.841], [6.854, 7.806, 7.439], [10.115, 5.268, 9.065], [4.035, 1.002, 9.433], [5.298, 8.286, 12.042], [9.142, 8.653, 8.536], [6.147, 5.694, 6.166], [2.276, 0.732, 5.736], [8.913, 0.657, 7.503], [1.341, 4.615, 11.089], [10.33, 0.14, 5.358], [1.034, 0.459, 12.262], [8.212, 4.478, 7.409], [10.089, 0.085, 11.525], [4.796, 1.503, 5.586], [9.113, 4.179, 11.331], [2.027, 4.667, 6.656], [2.929, 6.582, 10.203], [8.991, 0.878, 12.384], [5.15, 2.104, 9.812], [0.05, 9.358, 8.956], [5.362, 3.68, 9.615], [3.7, -0.091, 12.361], [6.349, 0.226, 12.082], [1.677, 7.881, 12.215], [6.69, 4.342, 6.866], [7.545, 0.778, 5.242], [4.416, 7.71, 5.971], [2.776, 3.269, 6.246], [7.415, 1.237, 12.772], [5.593, 3.934, 8.009], [2.401, 5.958, 5.688], [9.656, 5.201, 7.518], [9.346, 6.672, 6.907], [7.32, 1.111, 14.386], [8.824, 0.057, 5.97], [2.934, 5.183, 11.035], [0.365, 7.898, 11.309], [0.869, 8.302, 9.824], [1.202, 10.078, 6.063], [2.55, 5.073, 8.144], [4.798, 6.534, 8.288], [10.042, 6.54, 11.294], [3.982, 4.282, 10.198], [6.364, 1.635, 5.999], [6.66, 4.248, 10.362], [6.475, 1.238, 7.581], [7.506, 4.237, 11.762], [3.366, 1.736, 6.353], [7.773, 1.135, 8.565], [0.888, 9.844, 7.654], [1.592, 7.432, 13.771], [8.456, 7.984, 7.231], [6.737, 3.186, 5.754], [3.456, 5.335, 12.545], [7.912, 1.553, 10.002], [1.851, 8.677, 5.47], [3.705, 3.085, 19.137], [3.651, 2.056, 22.82], [0.395, 2.655, 14.478], [7.166, 3.169, 19.118], [3.613, 8.157, 19.203], [1.9, 0.907, 23.244], [7.156, 1.757, 17.327], [5.205, 10.401, 15.951], [1.898, 9.973, 21.717], [5.403, 9.972, 21.715], [0.082, 4.618, 17.704], [3.651, 3.308, 21.238], [3.599, 7.084, 17.168], [5.403, 8.599, 23.185], [8.901, 8.598, 23.196], [7.162, 8.56, 21.234], [5.282, 7.122, 19.313], [1.899, 6.16, 23.246], [5.494, 9.7, 19.552], [3.651, 0.584, 21.43], [8.898, 4.718, 21.721], [7.15, 5.836, 21.426], [5.402, 0.907, 23.243], [1.817, 7.13, 19.148], [7.082, 8.239, 19.096], [3.65, 7.306, 22.817], [0.135, 8.369, 19.128], [0.143, 8.56, 21.234], [7.153, 3.31, 21.237], [8.861, 9.754, 19.569], [1.688, 4.36, 15.952], [1.784, 1.985, 19.208], [0.15, 0.587, 21.428], [1.897, 4.719, 21.724], [3.649, 5.834, 21.431], [0.081, 3.2, 19.18], [5.432, 4.454, 19.518], [5.402, 3.348, 23.192], [1.89, 4.494, 19.529], [7.153, 0.587, 21.425], [1.977, 9.691, 19.607], [8.948, 7.278, 19.028], [0.15, 3.309, 21.241], [1.896, 8.599, 23.185], [5.4, 6.158, 23.244], [7.153, 2.054, 22.819], [5.4, 4.72, 21.72], [1.971, 5.598, 17.714], [3.652, 8.559, 21.234], [0.211, 9.956, 17.861], [3.738, 1.659, 17.643], [5.452, 0.506, 17.919], [0.299, 7.385, 17.036], [7.258, 9.699, 17.576], [8.841, 4.418, 19.613], [7.152, 7.306, 22.816], [3.704, 9.59, 17.794], [8.896, 3.346, 23.195], [8.908, 0.461, 17.882], [2.062, 0.438, 17.909], [0.147, 7.307, 22.818], [3.645, 4.507, 17.699], [8.897, 6.154, 23.246], [8.901, 9.968, 21.719], [8.9, 0.903, 23.246], [0.148, 5.835, 21.43], [3.86, 8.844, 15.837], [7.02, 4.376, 17.486], [0.074, 1.991, 17.093], [5.375, 5.673, 17.488], [1.9, 3.349, 23.196], [0.15, 2.053, 22.823], [6.988, 5.393, 12.723], [8.72, 5.928, 17.22], [8.531, 7.526, 15.48], [8.979, 4.136, 15.696], [3.054, 7.639, 14.395], [9.38, 10.063, 15.748], [0.91, 6.024, 13.94], [0.613, 8.626, 14.415], [8.952, 1.93, 19.225], [5.524, 8.033, 15.029], [7.08, 9.486, 15.3], [0.092, 3.493, 16.045], [6.985, 3.313, 15.462], [6.855, 7.038, 17.462], [5.257, 6.548, 13.458], [5.496, 1.955, 19.376], [2.223, 10.356, 15.86], [-0.488, 8.338, 15.757], [1.948, 4.127, 13.77], [5.528, 5.036, 15.49], [0.617, 0.536, 14.631]]}, "run_times": ["melt and quench of 2 cells with the learned potential PET-MAD, 64 runs (165 atoms): 2,286 to 6,324 s each on 4 vCPUs (AMD EPYC, Intel Xeon).", "r²SCAN relaxation, 128 runs (165 atoms): 93 to 1,275 s each on 16 vCPUs (AMD EPYC, Intel Xeon).", "HSE06 single point, 4 runs (165 atoms): 415 to 929 s each on 16 vCPUs (AMD EPYC, Intel Xeon)."]}